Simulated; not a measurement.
{"formula": "TiCoRuAl", "space_group": "F-43m", "property": "spin–orbit splittings at the band edges", "method": {"name": "r²SCAN with spin–orbit coupling", "program": "dft", "known_error": "In our tests on 11 semiconductors with no atom heavier than tellurium, r²SCAN's split-off energies were typically 5% under the measured ones (in Carrier and Wei, arXiv:cond-mat/0403409), while its gaps are usually too narrow, and its spin splittings have had only one test against measurement (Sakano et al., arXiv:1205.3005)."}, "notes": ["The bands, and so the gap, were made self-consistent with spin–orbit coupling, with no atom moved.", "Coordinates of k are in the reciprocal axes of the conventional cell.", "The remaining notes are on the crystal's structure and ground state.", "In an intermetallic compound, boride, carbide or silicide of a transition metal, the gap in r²SCAN can be too wide as well as too narrow."], "values": {"r²SCAN_gap_without_the_coupling_eV": 0.15, "r²SCAN_gap_with_the_coupling_eV": 0.14, "valence_top_at": "Γ", "conduction_bottom_at": "near k = (0.5, 0, 0)", "valence_split_off_energy_eV": 0.046, "valence_spin_splitting_meV": 0, "conduction_spin_splitting_meV": 0}, "structure": {"cell": {"a": 5.917}, "sites": [["Ti", "4a", 0, 0, 0], ["Co", "4c", 0.25, 0.25, 0.25], ["Ru", "4d", 0.75, 0.75, 0.75], ["Al", "4b", 0.5, 0.5, 0.5]], "relaxed_in": "r²SCAN", "starting_structure": "a calculated one, made by putting other elements into a structure from the Materials Project or the Crystallography Open Database and relaxing it with the learned potential PET-OMat"}, "ground_state": {"method": "r²SCAN", "program": "dft", "energy_above_hull_meV_per_atom": 0, "magnetic_order": "none"}, "notes_on_the_results": {"notes": ["Without the coupling, the valence edge at Γ is a threefold level. With it, the edge there is fourfold, counting spins, and a twofold level lies 46 meV lower, which is the split-off energy.", "Without the coupling, the conduction edge isn't a threefold level that lies clear of the other bands, so it gets no split-off energy.", "Spins at the valence edge: the band's two branches lie within 1 meV of each other. At Γ the level is fourfold, or nearly, so no one linear coefficient describes it.", "Spins at the conduction edge: the band's two branches lie within 1 meV of each other. The edge is a valley away from the k-points at which time reversal makes them meet, so it has no linear coefficient."]}, "run_times": {"this_property": ["r²SCAN+SOC single point with band energies (4 atoms, 7×7×7 k-mesh, with a search for the band edges over many further k-points): 11 s on 4 vCPUs (AMD EPYC)."]}}